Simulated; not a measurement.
{"formula": "Y3PdPt2Sn3", "space_group": "P-62m", "property": "plasma frequency and Fermi velocity", "method": {"name": "r²SCAN", "program": "The DFT code and BoltzTraP2 26.3.1", "known_error": "In our tests on 28 metals, its plasma frequencies missed the measured ones by 13% in the median and were mostly too high, most of all in the magnets Fe and FeSn, at 1.7 and 2.6 times the measured."}, "notes": ["BoltzTraP2 interpolated the bands from 108 irreducible k-points. The sums over the Fermi surface are at 300 K, without spin–orbit coupling. The plasma frequency is Drude's, unscreened. All electrons are taken to have one mean free path λ, which isn't calculated. Correlations that make electrons heavier are left out."], "values": {"plasma_frequency_eV": 3.14, "rms_fermi_velocity_1e5_m_per_s": 5.13, "resistivity_times_mean_free_path_1e-16_ohm_m2": 26.3, "lowest_plasma_frequency_eV": 2.61, "highest_plasma_frequency_eV": 3.99, "resistivity_times_mean_free_path_along_best_axis_1e-16_ohm_m2": 15.9, "resistivity_times_mean_free_path_along_worst_axis_1e-16_ohm_m2": 39.0}, "structure": {"cell": {"a": 7.478, "c": 4.023}, "sites": [["Y", "3f", 0.4088, 0, 0], ["Pd", "1a", 0, 0, 0], ["Pt", "2d", "1/3", "2/3", 0.5], ["Sn", "3g", 0.743, 0, 0.5]], "relaxed_in": "r²SCAN", "starting_structure": "a calculated one from the Open Quantum Materials Database"}, "ground_state": {"method": "r²SCAN", "program": "dft", "energy_above_hull_meV_per_atom": 0, "magnetic_order": "none"}, "notes_on_the_results": {"notes": ["The plasma frequency is 2.61 eV in the ab plane and 3.99 along c, with a root mean square of 3.14. On their own k-mesh, these sums have 0.31 states per eV and atom at the Fermi level.", "The resistivity times λ is 39.0 × 10⁻¹⁶ Ω m² in the ab plane and 15.9 along c, with a harmonic mean of 26.3."]}, "run_times": {"this_property": ["r²SCAN single point with band energies, 2 runs (9 atoms, 270 k-points): 25 s (bands at 56 k-points) and 35 s (bands at 108 k-points) on 4 vCPUs (AMD EPYC).", "r²SCAN single point with band energies (9 atoms, 270 k-points, bands at 320 k-points): 28 s on 16 vCPUs (AMD EPYC).", "BoltzTraP2, band interpolation and Boltzmann transport, 2 runs (9 atoms, 6 bands): 4 s (56 irreducible k-points) and 4 s (108 irreducible k-points) on 4 vCPUs (Intel Xeon).", "Together these used 12 vCPU-minutes."]}}